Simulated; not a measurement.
{"film": "amorphous In–Zn oxide (In:Zn = 1:3)", "defect": "an oxygen vacancy", "method": "Plane-wave PAW DFT in VASP 6.6.1, with the potentials In_d, Ga_d_GW, Zn, O and H, at 450 eV, in a periodic amorphous cell of about 72 metal atoms, made self-consistent at the one k-point (¼, ¼, ¼). Each run begins with a rough one in PBEsol, which in a charged cell gives a BRMIX warning, as it starts from neutral atoms. Every run is a single point at a structure that r²SCAN relaxed in our DFT code, in a cell that a learned potential had quenched. A defect's structure is a minimum from a search about one site. It needn't be the lowest there, nor its charge the stable one. The cell has one defect for about 100 O, and a uniform background cancels any charge. Its O are matched to the perfect film's by the least movement, which also names any vacant site, and a distance from the defect is from the nearest of that site and its H. r²SCAN and LAK are meta-GGAs, and HSE06 is a screened hybrid. A shift is a core electron's binding energy, as XPS sees it, less its element's mean in the perfect cell. An initial-state shift has no hole, and is that of the depth of r²SCAN's 1s level, for the metals too. A shift with the hole comes from the cost in total energy of taking an electron from one atom's O 1s, In 3d, Ga 2p or Zn 2p shell and out of the cell, while the valence electrons relax, without spin, and the atoms and the other core electrons are held. That cost less the 1s level's depth is set against its mean over eight O, or two atoms of that metal, drawn at random from the perfect cell, and the difference is added to the initial-state shift. A defect's cell is aligned with the perfect one on the levels of the half of the atoms that lie furthest from the defect. The atoms described are any hydroxyl's O, the nearest metal to any H on metal and, where electrons are trapped, the nearby metal or pair of metals whose spheres gain most s electrons in r²SCAN. Beside an H, those must also match the metals that hold the electrons in our DFT code. If that leaves no O or no metal, the most changed one is added, which is that within 4 Å whose 1s level the defect moves most, up or down. In, Ga and Zn count as bonded to O within 2.65, 2.35 and 2.5 Å, and to H within 2.45, 2.2 and 2.25, and H to O within 1.3.", "film's_making": "The film is modelled by 7 cubic, periodic and stoichiometric cells of 153 atoms, with no surface and no hydrogen of their own. A learned potential cooled each from a melt, at 30 K/ps from 1,900 to 700 K, at no pressure. Most compositions were cooled more slowly, but those like this one then tend to crystallise. 3 more of this film's cells were dropped for beginning to crystallise. r²SCAN relaxed the cells to zero pressure, though a cube keeps a shear stress of about 1 GPa, and aged them: it put a vacancy (neutral, and +2) or a proton at each O, or a hydride beside each metal atom, relaxed, undid that and relaxed again, and kept any form that was over 0.04 eV lower with no O–O or metal–metal bond. A wider search can still find lower ones. A sputtered or ALD film isn't made so, and its structure may differ.", "known_errors": "An initial-state shift can have the wrong sign beside a defect: in our first 450 or so defects, r²SCAN's hole added 0.4 to 1.0 eV at a hydroxyl, and took 0.3 to 1.0 eV from a metal with trapped electrons, 0.2 ± 0.1 from a hydride's metal and 0.1 ± 0.2 from an O beside a vacancy. Beside a charged defect that was alone, with no free carriers, the shifts would be roughly 0.2 eV higher for each positive charge and lower for each negative one, which can be 100% of them, and that isn't added. The few drawn atoms leave the zero of the shifts with a hole unsure by about 0.04 eV, or 8% of a shift of 0.5 eV. In five defects' cells, a cutoff of 600 eV or four k-points moved r²SCAN's shifts by at most 0.01 eV, or 2% of their mean size. Between gases, such shifts were within about 5% of those of PySCF with all electrons, though each metal had only two or three gases. No larger cell was tried, and no second code has repeated a film.", "lab_check": "Against hydroxyls' measured O 1s shifts in eight crystalline hydroxides and oxyhydroxides, r²SCAN's were 14% (0.16 eV) off on average, mostly too small, which passes our bar of 25%. LAK's and HSE06's were 12% off. In amorphous InGaZnO₄, ZnGa₂O₄ and ZnAl₂O₄, seven separations of O 1s from a metal's line, less the same in that metal's own oxide, were 92% (0.23 eV) off in r²SCAN, which misses that bar, though the sources themselves scatter by 0.1 to 0.3 eV. The shifts of metal–metal bonds in GaSe and InSe had the right sign and were 33% too small, but are too few for a test. No shift at a vacancy or a hydride was checked.", "series": "XPS shifts: oxygen vacancies in amorphous In–Zn oxide (In:Zn = 1:3)", "cell": {"name": "cell 6, site 74, from a later search", "atoms_with_no_defect": "In18 Zn54 O81", "side_Å": 12.46, "film's_density_g/cm³": 6.03}, "charge": "+2", "metals_about_the_vacant_site_in_the_perfect_film": "InZn3", "atoms_within_4_Å_of_the_defect_or_described_below,_by_their_numbers_in_this_cell,_xyz_in_Å": "the vacant site: 0.00 0.00 0.00; O 138: -1.32 0.69 0.11; Zn 51: -0.60 0.32 1.96; Zn 68: -0.53 1.57 -1.34; In 9: -2.05 -1.43 -0.15; Zn 32: 2.60 0.54 -0.92; O 127: -1.73 -1.29 1.95; O 148: 2.48 1.32 0.82; O 140: -0.61 -3.06 0.02; In 13: 1.55 -2.88 -0.12; O 111: 2.94 -1.39 -0.64; O 150: -2.00 -1.56 -2.22; O 142: 2.03 0.12 -2.74; Zn 45: -2.52 2.05 1.13; O 78: 0.34 3.27 -1.03; Zn 25: 1.58 3.10 0.55; O 110: 0.50 0.16 3.52; Zn 19: -0.68 -2.90 2.06; O 72: 1.28 -2.72 2.06; O 84: -0.39 1.80 -3.18; Zn 47: -0.37 -2.31 -2.96; O 133: -1.93 1.44 3.02; O 114: 1.32 -2.84 -2.29; O 149: 0.95 3.07 2.38", "atoms": [{"line": "O 1s of atom 138", "is": "the most changed O within 4 Å", "neighbours_(and_how_many_O_each_metal_has)": "Zn at 1.87 Å (3 O), Zn at 2.02 Å (4 O), Zn at 2.08 Å (4 O), In at 2.26 Å (5 O)", "from_the_defect_Å": 1.49, "in_the_perfect_film": "Zn at 1.98 Å (4 O), Zn at 2.04 Å (4 O), In at 2.20 Å (6 O), In at 2.24 Å (5 O)", "moved_from_there_Å": 1.33, "initial-state_shift_in_r²SCAN_eV": 1.1, "of_which_the_change_from_the_perfect_film_eV": 0.91, "shift_with_the_hole_eV": {"r²SCAN": 1.05, "LAK": 1.09, "HSE06": 1.11}}, {"line": "Zn 2p of atom 68", "is": "the most changed metal within 4 Å", "neighbours": "O at 1.86, 1.87 and 1.94 Å; nearest metal Zn at 3.03 Å", "from_the_defect_Å": 2.13, "in_the_perfect_film": "O at 1.96, 2.00, 2.01 and 2.04 Å; nearest metal Zn at 3.03 Å", "moved_from_there_Å": 0.37, "initial-state_shift_in_r²SCAN_eV": 1.03, "of_which_the_change_from_the_perfect_film_eV": 0.78, "shift_with_the_hole_eV": {"r²SCAN": 0.82, "LAK": 0.8, "HSE06": 0.92}}], "other_atoms_within_4_Å": {"columns": "the atom (and its neighbours), its distance from the defect in Å, its initial-state shift in r²SCAN, and the change in that from the perfect film, in eV", "rows": ["Zn 51 (4 O) 2.08 0.60 0.25", "In 9 (5 O, was 6 O) 2.50 0.35 0.14", "Zn 32 (4 O) 2.81 0.46 0.35", "O 127 (InZn3) 2.90 0.21 0.05", "O 148 (InZn3) 2.92 0.09 -0.14", "O 140 (In3Zn) 3.12 0.42 0.13", "In 13 (5 O) 3.27 0.08 -0.01", "O 111 (In2Zn2) 3.32 0.00 -0.01", "O 150 (In2Zn2) 3.37 0.19 0.02", "O 142 (In2Zn2) 3.41 -0.15 -0.11", "Zn 45 (4 O) 3.44 0.36 0.28", "O 78 (Zn4) 3.45 0.20 0.09", "Zn 25 (4 O) 3.52 -0.32 0.05", "O 110 (InZn3) 3.56 0.64 0.15", "Zn 19 (4 O) 3.62 0.14 0.01", "O 72 (InZn3) 3.65 0.21 0.00", "O 84 (InZn3) 3.68 0.07 0.07", "Zn 47 (4 O) 3.77 0.29 -0.09", "O 133 (Zn5, was Zn4) 3.86 0.10 0.02", "O 114 (In2Zn2) 3.88 0.00 -0.10", "O 149 (In2Zn2, was InZn2) 3.99 -0.35 0.39"]}, "initial-state_shifts_in_r²SCAN_of_the_cell's_80_O": {"mean_change_from_the_perfect_film_of_the_14_within_4_Å_eV": 0.1, "greatest_eV": {"here": 1.1, "at_the_same_sites_in_the_perfect_film": 0.81}, "number_over_+0.8_eV": {"here": 1, "at_the_same_sites_in_the_perfect_film": 1}}, "rough_addition_to_the_shifts_beside_the_defect_if_it_were_alone,_with_no_background_or_free_carriers,_as_a_point_charge_in_the_film's_calculated_static_permittivity_eV": 0.4, "mean_seconds_for_one_hole_on_16_vCPUs,_with_the_last_two_starting_from_r²SCAN's_orbitals": {"the start in PBEsol": 177, "r²SCAN": 309, "LAK": 557, "HSE06": 1822}, "run_times": ["r²SCAN ground state, with core levels and field gradients, in VASP, 2 runs (152 to 153 atoms): 536 to 735 s each on 16 vCPUs (Intel Xeon).", "single points with a core hole in r²SCAN, then LAK, then HSE06, in VASP, 2 runs (152 atoms): 2,679 to 3,054 s each on 16 vCPUs (AMD EPYC, Intel Xeon).", "LAK ground state, with core levels and field gradients, in VASP (152 atoms): 746 s on 16 vCPUs (Intel Xeon).", "HSE06 ground state, with core levels and field gradients, in VASP (152 atoms): 2,920 s on 16 vCPUs (AMD EPYC)."]}